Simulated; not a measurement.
{"formula": "Ag2CuVTe4", "space_group": "P-42m", "property": "refractive index and optical absorption", "method": {"name": "r²SCAN+rVV10 by independent particles, moved to HSE06's gap, without excitons, local fields, phonons or spin–orbit coupling", "program": "dft", "known_error": "In our tests on 54 crystals with direct gaps over 1.2 eV, it missed the refractive index measured below the gap by 3% on average, while Abbe numbers were about a quarter too high, and absorption near the edge was often only half the measured."}, "notes": ["If p, d or f levels of Te form a band edge, spin–orbit coupling mixes them, which can brighten a weak or forbidden transition, though not one that parity forbids.", "The onsets share the error of HSE06's gap. In our tests on nine compounds of Cu with an early transition metal, HSE06 was usually too wide, by 0.3 eV on average, and in two such oxides of Ag it was within 0.25.", "Coordinates of k are in the reciprocal axes of the conventional cell.", "The remaining notes are on the crystal's structure and ground state.", "r²SCAN+rVV10 puts Cu's and Ag's filled d levels too high, so such a compound's gap is typically 0.6 to 1.1 eV too narrow, and can close."], "structure": {"cell": {"a": 6.275, "c": 5.911}, "sites": [["Ag", "2e", 0.5, 0, 0], ["Cu", "1b", 0.5, 0.5, 0.5], ["V", "1d", 0.5, 0.5, 0], ["Te", "4n", 0.2643, 0.2643, 0.2625]], "relaxed_in": "r²SCAN+rVV10", "starting_structure": "a calculated one, made by putting other elements into a structure from the Materials Project or the Crystallography Open Database and relaxing it with the learned potential PET-OMat"}, "values": {"refractive_index_at_long_wavelengths": 3.18, "electronic_permittivity": 10.1, "refractive_index_at_589_nm": 3.36, "refractive_index_at_589_nm_by_polarisation": {"across c": 3.03, "along c": 3.93}, "birefringence_at_long_wavelengths": 0.172, "birefringence_at_589_nm": 0.902, "abbe_number": null, "onset_of_direct_absorption_at_1_per_μm_eV": 1.54, "onset_above_band_gap_eV": 0.44, "onset_of_direct_absorption_at_10_per_μm_eV": 1.67, "direct_absorption_at_589_nm_per_μm": 41, "efficiency_of_an_ideal_solar_cell_0.5_μm_thick_by_direct_absorption_percent": 21.2}, "ground_state": {"method": "r²SCAN+rVV10", "program": "dft", "energy_above_hull_meV_per_atom": 63, "magnetic_order": "none"}, "notes_on_the_results": {"notes": ["Every transition is moved up by 0.33 eV, which makes the least direct gap 1.23 eV, as in HSE06. The band gap in HSE06 is 1.09 eV, and without phonons nothing is absorbed between the two.", "The transition across r²SCAN+rVV10's least direct gap, at a point near k = (0.5, 0.5, 0.06), is forbidden or nearly so: its Kane energy 2|p|²/m is under 0.01 eV. The first transition at that point whose mean Kane energy is 1 eV or more lies 2.01 eV higher.", "Direct absorption that is under 1 per μm, but can still matter in a thick piece, begins at the least direct gap of 1.23 eV.", "The polarisations' onsets lie close together: their spread, from where one reaches 1 per μm to where all do, is 0.06 eV.", "Up to 8 eV, the mean ε₂, smoothed, has peaks of 13 at 2.0 eV, 9.4 at 3.3 eV, 6.5 at 5.2 eV and 7.4 at 6.7 eV.", "Light of 589 nm lies above the direct gap, so the index there is the real part of a complex one, which we haven't tested and which can change fast with the wavelength. The mean index doesn't rise from 656 nm to 486, where it is 4.10 and 2.35, so it has no Abbe number.", "Sunlight (AM1.5G) offers 44.4 mA/cm² above the band gap of 1.09 eV, of which a film 500 nm thick on a mirror, with no reflection at its front, absorbs 29.2 by direct transitions. With only the radiative loss of a perfect absorber with that gap, a film's efficiency would be 21.2%.", "Spin–orbit coupling, which is left out, narrows the band gap by 0.06 eV, but hardly changes the least direct one.", "The remaining notes are on the crystal's structure and ground state.", "The crystal's relaxation began in space group Cmm2 with 8 atoms in the primitive cell, and ended within 0.03 Å of the higher symmetry of space group P-42m."]}, "run_times": {"this_property": ["HSE06 single point with band energies (8 atoms, 90 k-points, bands at 7 k-points): 45 s on 16 vCPUs (AMD EPYC).", "HSE06 single point (8 atoms, 90 k-points): 2.8 min on 16 vCPUs (AMD EPYC).", "r²SCAN+rVV10 single point with independent-particle optics, 2 runs (8 atoms, 128 k-points): 44 s (1 k-point for the optics, 19 empty bands) and 7.9 min (47 empty bands) on 4 vCPUs (AMD EPYC).", "Together these used 91 vCPU-minutes."]}}